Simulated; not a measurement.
{"formula": "Ba2RhAgGa", "space_group": "P4/nmm", "property": "orbital make-up of the electronic states", "method": {"name": "r²SCAN, with Löwdin's projections of the states", "program": "our DFT code", "known_error": "In our tests on 61 crystals, our DFT code and VASP agreed within 0.05 eV on a centre and 1 point on a share nine times in ten, but another choice of orbitals often changes a share by 10 to 60% of itself, and typically moves a centre by 0.1 eV, or by 0.3 for an early metal's d and 0.7 for a metal's p."}, "notes": ["Our DFT code projects the states on free atoms' orbitals, made orthogonal by Löwdin's method, and our own script averages over energy, so counts and shares are approximate.", "A shell's centre is the mean energy of the middle 80% of its filled states, over all its element's atoms, and its marks are the means around their 10% and 90% points. Its count includes its share of the bonds, so a formally empty shell has one too.", "Energies are from the Fermi level, and states are counted down to −12 eV, or −17 for Ba 5p, Ga 4s and Ga 4p. A shell may have gaps between its marks, so its centre is a mean and needn't be a level. Weight in a distant band can pull a mark far out, and the centre too.", "Densities of states are of both spins, and are converged to about 5%, except beside narrow peaks and in dips. Those at the Fermi level are averaged over about 0.1 eV, so beside a steep edge they take in its tail.", "The rest of the states lies in shells that aren't named, such as most elements' outer s, or in no orbital, as between the atoms. Most metals' empty p shells aren't projected on, so their neighbours' counts and shares take in part of that weight.", "The empty d shell of Ba is projected on for the shares, and not for the counts.", "The d shell of Ba is wide enough to take in part of the neighbours' states, so its weight at the Fermi level can be too high.", "These states are calculated without spin–orbit coupling, which would split Ba 5p."], "structure": {"origin_choice": 2, "cell": {"a": 4.574, "c": 15.492}, "sites": [["Ba", "2c", 0.25, 0.25, 0.1584], ["Ba", "2c", 0.25, 0.25, 0.6083], ["Rh", "2a", 0.75, 0.25, 0], ["Ag", "2c", 0.25, 0.25, 0.3871], ["Ga", "2c", 0.25, 0.25, 0.9306]], "relaxed_in": "r²SCAN", "starting_structure": "a calculated one from the Alexandria database"}, "values": {"filled_shells": {"Ba 5p": {"electrons_per_atom": 6.0, "centre_eV": -14.19, "lower_mark_eV": -14.6, "upper_mark_eV": -13.9}, "Rh 4d": {"electrons_per_atom": 8.5, "centre_eV": -2.35, "lower_mark_eV": -3.8, "upper_mark_eV": -1.3}, "Ag 4d": {"electrons_per_atom": 9.9, "centre_eV": -5.31, "lower_mark_eV": -5.5, "upper_mark_eV": -5.2}, "Ga 4s": {"electrons_per_atom": 1.4, "centre_eV": -6.31, "lower_mark_eV": -7.4, "upper_mark_eV": -2.1}, "Ga 4p": {"electrons_per_atom": 2.4, "centre_eV": -2.24, "lower_mark_eV": -5.4, "upper_mark_eV": -0.4}}, "states_at_the_fermi_level_per_eV_per_atom": 0.51, "mean_states_per_eV_per_atom_in_ranges_from_the_fermi_level": {"−1.5 to 0 eV": 0.49, "−0.3 to 0 eV": 0.57, "0 to 0.3 eV": 0.54, "0 to 1.5 eV": 0.96}, "shares_at_the_fermi_level_percent": {"Ba 5d": 49, "Ga 4p": 13, "Rh 4d": 10, "Ga 4s": 2, "Ag 4d": 1, "the rest": 24}, "states_at_the_fermi_level_per_eV_per_atom_of_its_element": {"Ba 5d": 0.63, "Rh 4d": 0.25, "Ag 4d": 0.016, "Ga 4s": 0.059, "Ga 4p": 0.34}}, "ground_state": {"method": "r²SCAN", "program": "our DFT code", "energy_above_hull_meV_per_atom": 76, "magnetic_order": "none"}, "notes_on_the_results": {"notes": ["Within 1.5 eV of the Fermi level the density of states, per eV and atom and averaged over about 0.1 eV, is highest (1.65) at +1.15 eV. It stays above half of that from +0.73 to +1.33 eV. Within 1.5 eV of the Fermi level it is lowest (0.26) at −1.25 eV."]}, "run_times": {"this_property": ["Our DFT code, r²SCAN single point with density of states, 2 runs (10 atoms, 192 k-points, 980-point k-mesh for the density of states): 29 s each on 16 vCPUs (AMD EPYC).", "Of these, the runs added for the analysis of the shells (methods run: r²SCAN) used 7.7 vCPU-minutes.", "Of these, the runs added for the analysis of the Fermi level (methods run: r²SCAN) used 7.7 vCPU-minutes.", "A calculation may also rest on runs that weren't added for it."]}}